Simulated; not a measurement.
{"subject": "A step of wet etching: the Ti–O bond of Ti(OH)₃–OTi(OH)₃, attacked in water by NH₃, with 3 further water molecules", "context": "The cluster is a free molecule that stands for one site of TiO₂, with no lattice to hold it. A metal starts with at most four neighbours here, fewer than it has in many solids, and so may react far more easily than its film. Its levels include its uptake of water, which is taken to be fast, so they aren't like for like with a nonmetal's. It can take up only the case's own few waters, which it shares with any second metal, so it may still have too few. The etchant is met in ammonia and the SC-1 clean. Clusters and etchants are crossed systematically, so this needn't be a workable etch, and one step's rate isn't a film's etch rate.", "cluster_smiles": "[OH][Ti]([OH])([OH])[O:2][Ti:1]([OH])([OH])[OH]", "etchant_smiles": "[NH3:3]", "numbered_atoms": "1 is the centre, 2 leaves it, and 3 or an atom like it attacks. Protons on N, O, S and halogens are free to move, so the names are of the starting forms.", "total_charge": 0, "method": {"search": "A learned potential (OrbMol-v2), with a correction for the solvent that we fitted to DFT, searched at random for the complexes, intermediates and saddles, with protons passing directly or by way of the other molecules. It kept only paths on which the named etchant breaks the named bond, though a water may bind the centre too, and which leave the cluster's other bonds whole. So an attack by another of the molecules, on another bond or on a capping group may be faster. It also left out structures with a further bridge to a metal, which can be much lower. Most of that search ran on a quicker network that we taught to copy the potential, which then refined the lowest. A second search tried more of the waters on each metal, and other ways of sharing them and their protons, at the minima and saddles of the likelier paths, and a third did so again at those that then seemed to decide the barrier. DFT converged those that seemed clearly lower, and ωB97M-V chose among them. B3LYP-D4 binds each of a metal's ligands about 10 kJ/mol more weakly than ωB97M-V. That, and its liking for H₃O⁺, were then allowed for in choosing those forms, the paths and the side wells. All structures are closed shells, so no path by way of radicals, or of the solid's own electrons and holes, was searched.", "structures_and_vibrations": "B3LYP-D4 in PySCF, in a C-PCM continuum of water with SMD's radii (but at least 2 Å for metals), then converged the lowest candidates, followed each saddle downhill to both its ends by relaxations in short steps, and gave the vibrations, by differences of its forces. Its basis is def2-SVP on H to F, and def2-TZVP on heavier atoms without the main groups' f functions, with diffuse functions on N, chalcogens and halogens. Every structure, vibration and energy here is from DFT or beyond. ", "energies": "Final energies are single points by PySCF, in the def2-TZVPD basis with density fitting, in SMD's continuum of water at 25 °C, with SMD18's radii for Br and I and at least 2 Å for each metal. Elements past Kr have def2's scalar-relativistic core potentials, and there is no other relativity, no spin–orbit coupling and no counterpoise correction. The second continuum is C-PCM, with 1.2 times the van der Waals radii (1.32 Å for H, and at least 2.4 Å for metals) and no surface tensions. The values in a vacuum are on the same structures. There most ions with two or more negative charges don't bind their last electrons, which only the basis holds in. CCSD(T) is a composite estimate of its basis limit in a vacuum, with ωB97M-V's solvation energy added: Hartree–Fock in quadruple zeta, MP2's correlation extrapolated from triple and quadruple zeta (both by PySCF), and Psi4's DLPNO-CCSD(T) less its local MP2 in triple zeta, with its normal cut-offs, but for a tight one on pairs and looser ones on triples. The bases are jun-cc-pV(n+d)Z for H, B to F and Al to Cl, cc-pwCVnZ for the d block, and aug-cc-pwCVnZ less its highest diffuse shell for the heavier p block, with core potentials from Cu on. The d block's outer cores and the heavier p block's d shells are correlated, and other cores are frozen. On 14 small reactions of ours, the local approximation was 0.014 eV (0.6% of their mean size) from canonical CCSD(T) on average, and at most 0.04 eV (3%), and bound every complex a little too weakly.", "charges_and_bond_orders": "Charges, Wiberg's bond orders (both in intrinsic atomic orbitals) and frontier levels are ωB97M-V's in SMD. Atoms are numbered by their lines in that point's own structure, and angles are in degrees.", "free_energies": "A free energy adds to each method's energy the zero-point and thermal terms of a rigid rotor and harmonic oscillator, with Grimme's free-rotor entropy for soft modes, at 1 mol/L. Each state is the lowest arrangement that was found for it, with no symmetry number or entropy of conformers, so values are for one bond. Changes of conformer and of hydrogen bonds, the moves of protons away from an intermediate's centre or within the reactants' and products' complexes, and a metal's uptake of water are all taken to be fast.", "barriers_and_rates": "The barrier is the largest rise in free energy along the path, from the separate reactants, their complex, or any intermediate that is reached before that rise's top. B3LYP-D4, with estimated thermal terms, judges which minima off the path are so reached. But where such a minimum seemed deep enough to raise the barrier, and its way in lay within about 30 kJ/mol of that top, ωB97M-V at 25 °C settles it for all methods. Every method's barrier is along the path that is lowest by ωB97M-V, which needn't be its own lowest. Rates are Eyring's, with no tunnelling or recrossing. The continuum is that of pure water at 25 °C at every temperature, which is a rough stand-in for a hot or concentrated bath, and its own entropy is counted in the energy. Bringing molecules together costs a gas's entropy here, so a barrier from the separate reactants probably grows too fast with temperature, by roughly 15 kJ/mol in 100 K, and these rates give no reliable activation energy."}, "known_errors": "These calculations missed their check against measurements, in every method. On 31 measured rates of molecules in water, ωB97M-V's barriers are 13 kJ/mol (17%) off on average, which is over a hundredfold in rate. It orders 49 of 53 clearly different pairs of molecules' rates rightly, but its differences are about as far off as the measured ones are large. Against 19 etch rates of Si, Ge and their compounds, each taken as one site's barrier, it's 27 kJ/mol (30%) off, and orders only 16 of 21 clear pairs rightly, so it doesn't predict selectivities. Its 22 activation energies are 30 kJ/mol (51%) too low on average. No molecule tested an oxidation, fluoride's attack on Si, or any bond of Si or Ge but Si–O, and nothing tested HfO₂, ZrO₂, a low-k film or any III–V compound but AlN. For metals, ωB97M-V's barriers are 15 kJ/mol (29%) too low on average for eight exchanges on dissolved Al and Ga. Against nine etch rates of metals' oxides they are 44 (54%) too low, and order only 8 of 14 clear pairs rightly. In our own tests, three new searches in place of the one, with an earlier and less thorough way of following them up, moved 102 barriers by 4 kJ/mol (6%) on average, 13 of them by over 10, and by at most 26. Converging and vibrating the structures again in a triple-zeta basis on every atom moved 21 smaller cases' barriers by 1.2 kJ/mol (1.4%) on average, and by at most 4. The forces leave out the grid's response. Adding it, on a finer grid, moved 34 structures' free energies by 0.3 kJ/mol on average (0.4% of a typical barrier), and by at most 3.", "separate_reactants": {"about": "The zero of every level is the cluster alone at 1 mol/L, and the etchant together with its waters at 1 mol/L, each in the continuum. Its metal has taken up no more water there, so the other levels include any that it then binds.", "cluster": {"centre": "Ti6", "centre's_charge": 1.53, "centre's_neighbours": [{"atoms": "Ti6–O5", "group": "O(Ti), which leaves", "length_ang": 1.803, "bond_order": 0.99, "charge": -0.75, "hydrogen_bonds_accepted": 0}, {"atoms": "Ti6–O7", "group": "OH", "length_ang": 1.813, "bond_order": 0.99, "charge": -0.79, "hydrogen_bonds_accepted": 0, "angle_from_the_leaving_atom": 113}, {"atoms": "Ti6–O8", "group": "OH", "length_ang": 1.843, "bond_order": 0.87, "charge": -0.8, "hydrogen_bonds_accepted": 1, "angle_from_the_leaving_atom": 102}, {"atoms": "Ti6–O9", "group": "OH", "length_ang": 1.822, "bond_order": 0.96, "charge": -0.8, "hydrogen_bonds_accepted": 0, "angle_from_the_leaving_atom": 112}], "highest_filled_eV": -11.124, "lowest_empty_eV": 0.459}, "etchant_with_its_waters": {"molecules": "NH₃ + 3 H₂O", "highest_filled_eV": -10.594, "imaginary_modes_counted_as_real_per_cm": ["14i"]}}, "mechanism": "binding first: the metal takes a new group, beside its waters or in place of one, and the bond breaks afterwards", "lowest_path_found": [{"point": "the reactants' complex", "molecules": "Ti₂H₅O₇⁻ + NH₄⁺ + 3 H₂O", "free_energy_at_25_C_kJ_per_mol": {"ωB97M-V": -9.0, "PBE0-D3(BJ)": -19.7, "r²SCAN-D4": -21.8, "LC-ωPBE-D3(BJ)": -12.8, "ωB97M-V in C-PCM": -11.5}, "energy_without_thermal_terms_by_ωB97M-V_kJ_per_mol": -94.3, "centre": "Ti6", "centre's_charge": 1.44, "centre's_neighbours": [{"atoms": "Ti6–O5", "group": "O(Ti), which leaves", "length_ang": 1.878, "bond_order": 0.74, "charge": -0.79, "hydrogen_bonds_accepted": 0}, {"atoms": "Ti6–O7", "group": "OH", "length_ang": 1.856, "bond_order": 0.88, "charge": -0.85, "hydrogen_bonds_accepted": 0, "angle_from_the_leaving_atom": 109}, {"atoms": "Ti6–O8", "group": "O", "length_ang": 1.699, "bond_order": 1.53, "charge": -0.79, "hydrogen_bonds_accepted": 2, "angle_from_the_leaving_atom": 110}, {"atoms": "Ti6–O9", "group": "OH", "length_ang": 1.891, "bond_order": 0.75, "charge": -0.85, "hydrogen_bonds_accepted": 1, "angle_from_the_leaving_atom": 108}], "imaginary_modes_counted_as_real_per_cm": ["9i"]}, {"point": "saddle 1", "what": "Between the two ends of its descents, Ti6–N10 forms.", "unstable_mode_per_cm": "171i", "that_mode_mostly_changes": ["Ti6–N10"], "free_energy_at_25_C_kJ_per_mol": {"ωB97M-V": 31.6, "PBE0-D3(BJ)": 27.9, "r²SCAN-D4": 22.7, "LC-ωPBE-D3(BJ)": 35.5, "ωB97M-V in C-PCM": 29.6}, "energy_without_thermal_terms_by_ωB97M-V_kJ_per_mol": -50.9, "centre": "Ti6", "centre's_charge": 1.5, "centre's_neighbours": [{"atoms": "Ti6–O5", "group": "O(Ti), which leaves", "length_ang": 1.797, "bond_order": 1.03, "charge": -0.73, "hydrogen_bonds_accepted": 0}, {"atoms": "Ti6–O7", "group": "OH", "length_ang": 1.835, "bond_order": 0.89, "charge": -0.81, "hydrogen_bonds_accepted": 1, "angle_from_the_leaving_atom": 106}, {"atoms": "Ti6–O8", "group": "OH", "length_ang": 1.85, "bond_order": 0.87, "charge": -0.81, "hydrogen_bonds_accepted": 1, "angle_from_the_leaving_atom": 103}, {"atoms": "Ti6–O9", "group": "OH", "length_ang": 1.831, "bond_order": 0.95, "charge": -0.8, "hydrogen_bonds_accepted": 0, "angle_from_the_leaving_atom": 109}, {"atoms": "Ti6–N10", "group": "NH₃", "length_ang": 3.009, "bond_order": 0.07, "charge": -0.86, "hydrogen_bonds_accepted": 1, "angle_from_the_leaving_atom": 171}]}, {"point": "intermediate 1", "what": "an intermediate with the bond whole, and a new group other than water on the metal", "molecules": "Ti₂H₁₃NO₉ + H₂O", "free_energy_at_25_C_kJ_per_mol": {"ωB97M-V": -0.5, "PBE0-D3(BJ)": 15.0, "r²SCAN-D4": 1.8, "LC-ωPBE-D3(BJ)": 2.9, "ωB97M-V in C-PCM": -1.8}, "energy_without_thermal_terms_by_ωB97M-V_kJ_per_mol": -97.3, "centre": "Ti6", "centre's_charge": 1.36, "centre's_neighbours": [{"atoms": "Ti6–O5", "group": "O(Ti), which leaves", "length_ang": 1.95, "bond_order": 0.62, "charge": -0.76, "hydrogen_bonds_accepted": 0}, {"atoms": "Ti6–O7", "group": "OH", "length_ang": 1.907, "bond_order": 0.75, "charge": -0.83, "hydrogen_bonds_accepted": 1, "angle_from_the_leaving_atom": 98}, {"atoms": "Ti6–O8", "group": "OH₂", "length_ang": 2.225, "bond_order": 0.27, "charge": -0.74, "hydrogen_bonds_accepted": 0, "angle_from_the_leaving_atom": 84}, {"atoms": "Ti6–O9", "group": "O", "length_ang": 1.655, "bond_order": 1.89, "charge": -0.72, "hydrogen_bonds_accepted": 0, "angle_from_the_leaving_atom": 105}, {"atoms": "Ti6–N10", "group": "NH₃", "length_ang": 2.222, "bond_order": 0.34, "charge": -0.79, "hydrogen_bonds_accepted": 0, "angle_from_the_leaving_atom": 155}, {"atoms": "Ti6–O12", "group": "OH₂", "length_ang": 2.673, "bond_order": 0.1, "charge": -0.79, "hydrogen_bonds_accepted": 0, "angle_from_the_leaving_atom": 82}]}, {"point": "saddle 2", "what": "Between the two ends of its descents, Ti6–O5 breaks.", "unstable_mode_per_cm": "58i", "that_mode_mostly_changes": ["O5–Ti6"], "free_energy_at_25_C_kJ_per_mol": {"ωB97M-V": 31.7, "PBE0-D3(BJ)": 50.9, "r²SCAN-D4": 36.6, "LC-ωPBE-D3(BJ)": 32.6, "ωB97M-V in C-PCM": 28.6}, "energy_without_thermal_terms_by_ωB97M-V_kJ_per_mol": -61.9, "centre": "Ti6", "centre's_charge": 1.38, "centre's_neighbours": [{"atoms": "Ti6–O5", "group": "O(Ti), which leaves", "length_ang": 2.894, "bond_order": 0.05, "charge": -0.72, "hydrogen_bonds_accepted": 1}, {"atoms": "Ti6–O7", "group": "O", "length_ang": 1.65, "bond_order": 1.91, "charge": -0.71, "hydrogen_bonds_accepted": 0, "angle_from_the_leaving_atom": 162}, {"atoms": "Ti6–O9", "group": "OH", "length_ang": 1.935, "bond_order": 0.66, "charge": -0.84, "hydrogen_bonds_accepted": 1, "angle_from_the_leaving_atom": 79}, {"atoms": "Ti6–N10", "group": "NH₃", "length_ang": 2.214, "bond_order": 0.35, "charge": -0.79, "hydrogen_bonds_accepted": 0, "angle_from_the_leaving_atom": 72}, {"atoms": "Ti6–O12", "group": "OH₂", "length_ang": 2.183, "bond_order": 0.28, "charge": -0.74, "hydrogen_bonds_accepted": 0, "angle_from_the_leaving_atom": 58}, {"atoms": "Ti6–O13", "group": "OH", "length_ang": 1.915, "bond_order": 0.71, "charge": -0.83, "hydrogen_bonds_accepted": 1, "angle_from_the_leaving_atom": 89}]}, {"point": "the products' complex", "molecules": "TiH₈O₆ + TiH₇NO₄", "free_energy_at_25_C_kJ_per_mol": {"ωB97M-V": 30.7, "PBE0-D3(BJ)": 44.3, "r²SCAN-D4": 30.9, "LC-ωPBE-D3(BJ)": 33.5, "ωB97M-V in C-PCM": 27.9}, "energy_without_thermal_terms_by_ωB97M-V_kJ_per_mol": -54.0, "centre": "Ti6", "centre's_charge": 1.41, "centre's_neighbours": [{"atoms": "Ti6–O5", "group": "OH(Ti), which leaves", "length_ang": 3.847, "bond_order": 0, "charge": -0.81, "hydrogen_bonds_accepted": 1}, {"atoms": "Ti6–O7", "group": "O", "length_ang": 1.657, "bond_order": 1.86, "charge": -0.74, "hydrogen_bonds_accepted": 0}, {"atoms": "Ti6–O9", "group": "OH", "length_ang": 1.927, "bond_order": 0.66, "charge": -0.86, "hydrogen_bonds_accepted": 1}, {"atoms": "Ti6–N10", "group": "NH₃", "length_ang": 2.198, "bond_order": 0.38, "charge": -0.78, "hydrogen_bonds_accepted": 0}, {"atoms": "Ti6–O12", "group": "OH₂", "length_ang": 2.127, "bond_order": 0.34, "charge": -0.73, "hydrogen_bonds_accepted": 0}, {"atoms": "Ti6–O13", "group": "OH", "length_ang": 1.907, "bond_order": 0.71, "charge": -0.84, "hydrogen_bonds_accepted": 1}]}], "barrier": {"at_25_C_kJ_per_mol": {"ωB97M-V": 40.7, "PBE0-D3(BJ)": 70.6, "r²SCAN-D4": 58.4, "LC-ωPBE-D3(BJ)": 48.3, "ωB97M-V in C-PCM": 41.1}, "range_over_the_methods_kJ_per_mol": 29.9, "that_range_as_percent_of_ωB97M-V's_barrier": 73, "by_ωB97M-V_it_runs": "from the reactants' complex to saddle 2", "its_parts_by_ωB97M-V_kJ_per_mol": {"energy_in_a_vacuum": 33.2, "the_continuum": -0.9, "zero_point_energy": 2.0, "thermal_enthalpy": -2.7, "minus_T_times_entropy": 9.1}, "the_same_rise_by_the_structures'_B3LYP-D4_kJ_per_mol": 71.9}, "rates": [{"celsius": 25, "barrier_by_ωB97M-V_kJ_per_mol": 40.7, "log10_of_the_rate_per_second_with_1_mol_per_L_of_etchant": {"ωB97M-V": 5.7, "PBE0-D3(BJ)": 0.4, "r²SCAN-D4": 2.6, "LC-ωPBE-D3(BJ)": 4.3, "ωB97M-V in C-PCM": 5.6}}, {"celsius": 80, "barrier_by_ωB97M-V_kJ_per_mol": 45.1, "log10_of_the_rate_per_second_with_1_mol_per_L_of_etchant": {"ωB97M-V": 6.2, "PBE0-D3(BJ)": 2.3, "r²SCAN-D4": 4.1, "LC-ωPBE-D3(BJ)": 5.6, "ωB97M-V in C-PCM": 6.6}}], "ways_into_side_wells": [{"from": "intermediate 1", "to": "an intermediate with the bond whole, and a new group other than water on the metal", "point": "saddle 3", "what": "Between the two ends of its descents, H28 moves from O11 to O5.", "unstable_mode_per_cm": "722i", "that_mode_mostly_changes": ["O5–H28", "O11–H28"], "free_energy_at_25_C_kJ_per_mol": {"ωB97M-V": 40.8, "PBE0-D3(BJ)": 36.0, "r²SCAN-D4": 27.9, "LC-ωPBE-D3(BJ)": 39.0, "ωB97M-V in C-PCM": 43.3}, "energy_without_thermal_terms_by_ωB97M-V_kJ_per_mol": -44.3, "centre": "Ti6", "centre's_charge": 1.52, "centre's_neighbours": [{"atoms": "Ti6–O5", "group": "O(Ti), which leaves", "length_ang": 1.919, "bond_order": 0.7, "charge": -0.81, "hydrogen_bonds_accepted": 1}, {"atoms": "Ti6–O7", "group": "OH", "length_ang": 1.841, "bond_order": 0.93, "charge": -0.81, "hydrogen_bonds_accepted": 0, "angle_from_the_leaving_atom": 99}, {"atoms": "Ti6–O8", "group": "OH", "length_ang": 1.852, "bond_order": 0.9, "charge": -0.84, "hydrogen_bonds_accepted": 0, "angle_from_the_leaving_atom": 92}, {"atoms": "Ti6–O9", "group": "OH", "length_ang": 1.836, "bond_order": 0.93, "charge": -0.83, "hydrogen_bonds_accepted": 0, "angle_from_the_leaving_atom": 94}, {"atoms": "Ti6–N10", "group": "NH₃", "length_ang": 2.265, "bond_order": 0.31, "charge": -0.8, "hydrogen_bonds_accepted": 0, "angle_from_the_leaving_atom": 173}], "other_changing_bonds": [{"atoms": "O5–H28", "length_ang": 1.26, "bond_order": 0.37}, {"atoms": "O11–H28", "length_ang": 1.17, "bond_order": 0.45}]}], "net_reaction": {"about": "That bond's reaction with the neutral reagent, between separate molecules in the continuum with no explicit water, each at 1 mol/L but for water, which is pure. The form of [NH2][Ti]([OH])([OH])[OH] that is used has NH₃(Ti) and O(Ti) in place of the named form's NH₂(Ti) and OH(Ti), since none was found that is clearly lower by ωB97M-V. Against eight measured equilibria, ωB97M-V's net reactions are 28 kJ/mol (109%) too favourable for the four in which HF replaces a borate's OH, and 6 (47%) off on average for the rest.", "smiles": "N + [OH][Ti]([OH])([OH])[O][Ti]([OH])([OH])[OH] >> [NH2][Ti]([OH])([OH])[OH] + [OH][Ti]([OH])([OH])[OH]", "free_energy_at_25_C_kJ_per_mol": {"ωB97M-V": 25.7, "PBE0-D3(BJ)": 28.4, "r²SCAN-D4": 32.3, "LC-ωPBE-D3(BJ)": 20.9, "CCSD(T)": 6.1, "ωB97M-V in C-PCM": 36.4}, "energy_without_thermal_terms_by_ωB97M-V_kJ_per_mol": 30.6}, "other_saddles_or_held_points": {"about": "These are the structures' own B3LYP-D4 energies, with no thermal terms, above the reactants' complex. None is on the paths above.", "list": [{"between": ["the products' complex", "an intermediate with the bond whole, and a new group other than water on the metal"], "is_a_saddle": true, "energy_kJ_per_mol": 74.7, "changing_bonds_ang": ["O–Ti 2.96"]}]}, "starts_in_the_search": 10576, "doubts": ["Some of these results are doubtful; see the notes after them."], "series": ["M(OH)₃–OM(OH)₃, in which what changes is the element M", "Ti(OH)₃–OTi(OH)₃ with each etchant"], "structures_ang": {"the separate cluster": ["O -1.790 0.089 1.139", "Ti -1.067 1.429 0.166", "O -0.587 2.858 1.194", "O -2.197 2.038 -1.131", "O 0.405 0.627 -0.563", "Ti 1.207 -0.985 -0.468", "O 2.856 -0.917 0.282", "O 0.030 -1.947 0.574", "O 1.415 -1.752 -2.107", "H -1.312 -0.775 1.121", "H -0.229 2.789 2.094", "H -2.827 1.477 -1.610", "H 3.134 -0.312 0.989", "H 0.258 -2.747 1.076", "H 0.703 -1.872 -2.757"], "the reactants' complex": ["O 0.975 1.859 -0.575", "Ti -0.743 2.228 -0.031", "O -0.765 2.221 1.787", "O -1.297 3.894 -0.592", "O -1.776 0.929 -0.683", "Ti -1.806 -0.946 -0.779", "O -3.569 -1.518 -0.859", "O -0.984 -1.608 0.553", "O -0.844 -1.480 -2.317", "N 2.141 0.169 1.385", "O -0.346 -0.272 2.775", "O 1.389 0.061 -2.543", "O 1.612 -2.323 0.153", "H 1.142 1.229 -1.331", "H -0.664 1.355 2.263", "H -1.471 4.129 -1.517", "H -3.949 -2.167 -0.247", "H 2.149 -0.756 0.899", "H -1.301 -1.434 -3.172", "H 1.819 0.894 0.707", "H 1.448 0.106 2.151", "H 3.068 0.399 1.753", "H -0.750 -0.651 3.569", "H -0.649 -0.831 2.004", "H 0.605 -0.546 -2.479", "H 2.154 -0.492 -2.324", "H 0.643 -2.124 0.252", "H 1.767 -2.324 -0.803"], "saddle 1": ["O 1.422 -1.619 -2.491", "Ti 1.927 -1.609 -0.761", "O 2.740 -0.015 -0.396", "O 3.015 -3.048 -0.459", "O 0.442 -1.665 0.306", "Ti -0.989 -0.672 0.750", "O -0.377 1.045 0.967", "O -2.092 -0.822 -0.727", "O -1.675 -1.308 2.324", "N -3.599 0.782 1.108", "O -0.591 0.128 -2.887", "O 2.182 0.905 2.092", "O 0.907 1.894 -1.313", "H 0.670 -1.008 -2.746", "H 1.685 1.328 -1.100", "H 3.638 -3.110 0.283", "H -0.005 1.493 0.166", "H -2.893 -0.316 -0.464", "H -1.222 -1.995 2.839", "H -3.940 1.589 0.581", "H -3.164 1.159 1.953", "H -4.426 0.266 1.418", "H -1.210 -0.197 -2.194", "H -0.119 0.869 -2.446", "H 2.499 1.795 2.306", "H 2.682 0.330 0.538", "H 1.237 1.021 1.840", "H 1.255 2.781 -1.488"], "intermediate 1": ["O -2.180 1.374 -0.089", "Ti -0.442 2.027 -0.503", "O -1.105 1.350 -2.530", "O -0.080 2.570 1.279", "O 0.784 0.771 -0.539", "Ti 1.386 -0.851 0.361", "O 0.944 -2.093 -1.017", "O 0.964 0.312 2.209", "O 3.037 -0.756 0.336", "N 1.271 -2.474 1.875", "O -0.101 3.651 -1.357", "O -1.242 -1.143 0.750", "O -1.039 -1.309 -2.656", "H -0.318 -1.628 -2.046", "H -0.533 1.663 -3.247", "H -0.696 3.126 1.780", "H 1.660 -2.536 -1.496", "H 0.589 1.216 1.991", "H -1.661 -0.306 0.438", "H 1.783 -3.302 1.560", "H 1.672 -2.202 2.776", "H 0.309 -2.773 2.056", "H 1.734 0.461 2.779", "H -1.857 -1.687 -2.298", "H -1.098 0.349 -2.597", "H -1.456 -1.180 1.694", "H -2.570 1.664 0.750", "H 0.246 3.705 -2.260"], "saddle 2": ["O -0.073 -1.980 0.631", "Ti -0.898 -0.112 1.428", "O -1.066 1.384 2.584", "O 1.281 0.183 1.558", "O -1.125 0.596 -0.081", "Ti 0.817 0.226 -2.194", "O 1.564 0.279 -3.664", "O -0.265 -1.307 3.527", "O 0.211 -1.589 -1.910", "N 0.653 2.392 -1.767", "O -2.516 -1.029 1.783", "O -1.276 0.672 -2.627", "O 2.197 0.189 -0.866", "H -0.654 -2.738 0.792", "H -1.012 1.193 3.532", "H 1.707 0.201 0.640", "H -0.826 -2.083 3.676", "H 0.639 -1.658 3.490", "H 0.040 -1.914 -0.376", "H 0.135 2.918 -2.476", "H 0.162 2.521 -0.878", "H 1.571 2.833 -1.672", "H -3.172 -1.089 1.074", "H -1.738 -0.072 -3.046", "H -1.545 0.663 -1.659", "H 0.633 -2.294 -2.424", "H 1.490 1.037 1.966", "H 3.065 0.581 -1.040"], "the products' complex": ["O 1.474 0.796 0.436", "Ti -0.066 0.197 1.957", "O -0.846 -0.520 3.515", "O -1.473 0.645 0.946", "O 0.312 -1.545 1.231", "Ti -0.679 -0.663 -2.380", "O -0.926 -1.436 -3.825", "O 2.120 -0.404 3.026", "O -2.278 -0.260 -1.382", "N -0.838 1.383 -3.167", "O 0.353 1.868 2.699", "O -0.468 -2.333 -1.078", "O 1.133 -0.261 -1.948", "H 1.533 1.755 0.311", "H -1.070 0.103 4.222", "H -1.833 0.303 0.070", "H 2.829 0.054 2.548", "H 1.149 -1.969 1.473", "H 1.391 0.393 -0.481", "H -0.701 2.074 -2.424", "H -0.131 1.573 -3.882", "H -1.749 1.579 -3.589", "H 1.184 2.049 3.161", "H -3.061 0.140 -1.787", "H -1.267 -2.869 -0.956", "H -0.160 -2.053 -0.142", "H 2.179 -0.070 3.936", "H 1.888 -0.528 -2.492"], "saddle 3": ["O -2.359 2.259 -0.933", "Ti -0.756 1.921 -0.007", "O 0.713 2.427 -1.082", "O -0.694 2.645 1.501", "O -0.586 0.044 0.300", "Ti 0.402 -0.987 1.582", "O -0.764 -2.398 1.779", "O 0.320 0.363 2.847", "O 1.869 -1.196 0.497", "N 1.714 -1.988 3.134", "O -0.685 -1.002 -1.886", "O 1.739 0.084 -1.998", "O -2.464 0.549 -3.032", "H -3.125 2.719 -0.559", "H 1.387 3.041 -0.754", "H -3.336 0.134 -3.121", "H -0.558 -3.304 1.497", "H -0.027 1.236 2.545", "H 1.908 -0.758 -0.385", "H 2.558 -1.441 3.324", "H 1.228 -2.104 4.027", "H 2.021 -2.918 2.840", "H 0.213 -0.703 -2.194", "H -1.370 -0.463 -2.399", "H 1.465 1.006 -1.747", "H 2.435 0.168 -2.666", "H -2.558 1.215 -2.301", "H -0.690 -0.550 -0.807"]}, "notes_on_the_results": {"doubts": ["The structures' own method gives a barrier 31 kJ/mol higher, so ωB97M-V's own saddle may lie elsewhere."]}, "run_times": ["search by a learned potential (OrbMol-v2) plus a model of solvation (28 atoms): 1,010 s on 32 vCPUs (AMD EPYC).", "convergence of saddles, with the descents to their ends, by B3LYP-D4 in C-PCM water, in PySCF, 9 runs (28 atoms): 458 to 1,314 s each on 16 vCPUs (AMD EPYC, Intel Xeon).", "relaxation of the lowest candidates by B3LYP-D4 in C-PCM water, in PySCF, 7 runs (28 atoms): 261 to 1,198 s each on 16 vCPUs (AMD EPYC, Intel Xeon).", "search by a learned potential (OrbMol-v2) plus a model of solvation, 7 runs (10 to 28 atoms): 38 to 1,284 s each on 16 vCPUs (AMD EPYC, Intel Xeon).", "vibrations by B3LYP-D4 in C-PCM water, in PySCF, 8 runs (28 atoms): 576 to 1,165 s each on 32 vCPUs (AMD EPYC, Intel Xeon).", "def2-TZVPD single points in PySCF, in four functionals in SMD water, and in ωB97M-V also in C-PCM and a vacuum, 15 runs (28 atoms): 867 to 1,316 s each on 8 vCPUs (AMD EPYC, Intel Xeon).", "relaxation of the lowest candidates by B3LYP-D4 in C-PCM water, in PySCF (15 atoms): 377 s on 8 vCPUs (Intel Xeon).", "vibrations by B3LYP-D4 in C-PCM water, in PySCF (15 atoms): 313 s on 16 vCPUs (AMD EPYC).", "relaxation of the lowest candidates by B3LYP-D4 in C-PCM water, in PySCF, 4 runs (4 to 13 atoms): 19 to 163 s each on 4 vCPUs (AMD EPYC, Intel Xeon).", "vibrations by B3LYP-D4 in C-PCM water, in PySCF, 4 runs (4 to 13 atoms): 12 to 175 s each on 4 vCPUs (AMD EPYC, Intel Xeon).", "search by a learned potential (OrbMol-v2) plus a model of solvation, 3 runs (4 to 10 atoms): 14 to 238 s each on 4 vCPUs (AMD EPYC, Intel Xeon).", "def2-TZVPD single points in PySCF, in four functionals in SMD water, and in ωB97M-V also in C-PCM and a vacuum, 5 runs (4 to 15 atoms): 14 to 500 s each on 4 vCPUs (AMD EPYC)."]}